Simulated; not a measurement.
{"material": "amorphous SiO₂/largely crystalline HfO₂ with an oxide layer of 75% Nd and 25% Dy", "family": "dipole layers between amorphous silica and largely crystalline hafnia", "design": {"dopant": "Dy", "codopant": "Nd", "share": 75}, "added_cations_1e14_per_cm2": {"Dy": 1.81, "Nd": 5.44}, "method": "Learned potentials made this structure. NEP89 quenched the two films, and PET-MAD relaxed them, and then, with every mass set to 25 u, melted the middle of the stack at 5000 K, held it at 3200 K for 4.5 ps, cooled it to 1400 K in 9 ps and then to 100 K, and relaxed it. r²SCAN in our DFT code at 500 eV (PAW, Γ point, dipole correction) then relaxed it for up to 12 steps, towards 0.12 eV/Å. Atoms tagged 0 stayed where the potentials put them, and those tagged 2 moved as one body. The undoped stacks' and crystalline oxides' values were calculated beforehand in our DFT code, with the same PAW files. A threshold shift is the vacuum step of a blank, which is the same stack with a layer of HfO₂, less this stack's. The learned potential is poor for open 4f shells, so it melted Y in place of Dy, and only the DFT relaxation tells the two apart. There Dy is trivalent, with its 4f electrons held in the core, so their levels are left out of the gap. The learned potential is poor for open 4f shells, so it melted La in place of Nd, and only the DFT relaxation tells the two apart. There Nd is trivalent, with its 4f electrons held in the core, so their levels are left out of the gap.", "check_against_measurements": "This method missed its check: for six elements, differences between mean shifts were 0.32 V off, where 0.25 was allowed and predicting no change gives 0.44. That supports a large change's direction, and not its size. The other quantities are unchecked. Measured with Dy alone, in other stacks: about −0.25 V from a 1 nm cap, of which an unknown share reached the interface (Van Elshocht et al., Journal of Vacuum Science and Technology B 27, 209, 2009). No measured shift was compared for Nd.", "limits": "There is no silicon channel, gate metal or fixed charge, and the layer was put at the interface by hand. The potentials have no explicit long-range electrostatics. PET-MAD's energies favour large dipoles more than r²SCAN's do, so it probably exaggerates differences between layers. The slab's free faces can set its gap. The melt's height is fixed by an assumed volume for each oxide, which the added thickness mostly repeats.", "note": "This is one small glass. Its step scatters from glass to glass by 0.6 to 1.2 V, depending on the layer, so only the mean of many is a prediction. A state's shares are as our DFT code divides it among the atoms, and another division would give other shares.", "caution": "Some of these results are doubtful; see the notes after them.", "zero_of_the_shifts": "The blank only adds HfO₂ to HfO₂, which should shift nothing, yet its vacuum step lies 0.26 ± 0.05 V from that of the stack with no layer, for an unknown cause. So the zero of these shifts is unsure by about that much, and those from the blank were mostly more negative than the measured ones.", "threshold_shift_of_all_cells_V": {"mean": -0.584, "standard_error": 0.072, "cells": 128, "mean_from_the_stack_with_no_layer": -0.319}, "r2SCAN": {"vacuum_step_hafnia_less_silica_eV": -0.828, "slab_gap_eV": 4.228, "highest_filled_state_shares": {"Si": 0.04, "O": 0.94, "Hf": 0.0, "Nd": 0.01, "Dy": 0.0}, "lowest_empty_state_shares": {"Si": 0.0, "O": 0.42, "Hf": 0.55, "Nd": 0.03, "Dy": 0.0}, "threshold_shift_V": -0.439, "largest_force_left_eV_per_angstrom": 0.098, "dopants": {"Dy": {"effective_coordination_number": 5.3, "oxygen_bond_angstrom": 2.222, "share_of_its_oxygens_on_Si": 0.25, "share_of_its_oxygens_on_Hf": 0.75}, "Nd": {"effective_coordination_number": 5.87, "oxygen_bond_angstrom": 2.387, "share_of_its_oxygens_on_Si": 0.43, "share_of_its_oxygens_on_Hf": 0.57}}, "Si_O_Si_bridges": 43, "oxygens_on_one_Si": 10, "O_O_bonds": 0}, "structure_from_the_learned_potentials": {"cell_angstrom": [10.5, 10.5, 29.0], "elements": "Si O Si O O O O O O Si O O Si O O O Si O O O Si O O O Si O O O O O Si O Si Si Si Si Si Si O O O O O Si Si O O O Si O O Si O Si Si O O Si O Si O O O O Si O O O O O Si O O O O Hf O O O O Hf O O Hf O Hf Hf O O O O O Hf O Hf O Hf O Hf Hf Hf O Hf O Hf O Hf O Hf O O Hf O O Hf O Hf O O O O O O Hf Hf Hf Hf O O O O Hf O O O O O O O O O Hf O O O Nd O O Nd O Nd O O O O O Nd Dy Dy O O Nd O Nd", "tags": "11010110011110111000000011111010111100011100100100101001100110111001000112222112122212121111211211121212221122211211221112111221122222221111221211111111111111111111", "positions_angstrom": [[7.295, 1.458, 11.774], [6.342, 6.86, 14.123], [9.562, 9.841, 6.349], [0.136, 4.971, 10.452], [8.583, 8.67, 5.741], [8.705, 0.84, 12.322], [3.332, 0.81, 12.713], [3.155, 3.699, 7.905], [9.185, 4.072, 5.645], [3.346, 5.133, 11.332], [2.423, 10.462, 10.229], [10.089, 1.768, 14.359], [7.409, 7.421, 9.536], [2.905, 9.26, 7.637], [4.805, 9.623, 9.556], [5.879, 3.66, 9.739], [3.236, 9.416, 9.228], [1.441, 1.63, 7.34], [7.373, 2.01, 5.824], [2.531, 6.176, 7.354], [7.741, 3.559, 6.276], [5.068, 5.57, 7.634], [2.299, 7.861, 5.414], [6.284, 1.317, 8.096], [2.272, 0.023, 11.875], [1.271, 2.801, 9.628], [0.726, 0.368, 12.273], [4.864, 4.9, 11.785], [8.487, 6.007, 15.106], [8.574, 0.166, 7.366], [5.708, 9.384, 10.926], [7.752, 3.458, 7.931], [2.111, 7.717, 11.248], [6.868, 2.589, 9.003], [6.269, 4.876, 10.81], [7.632, 7.434, 14.864], [7.122, 0.737, 6.839], [2.515, 6.272, 5.737], [0.587, 4.054, 7.36], [0.524, 7.514, 11.127], [2.218, 6.321, 18.002], [3.356, 5.432, 9.762], [2.121, 0.061, 5.436], [1.067, 1.28, 5.771], [9.911, 6.279, 11.089], [4.037, 5.784, 5.26], [10.129, 0.573, 5.437], [2.774, 7.976, 9.835], [3.575, 5.255, 8.189], [0.416, 9.106, 6.861], [6.351, 6.235, 9.897], [7.108, 8.424, 6.44], [7.372, 4.703, 11.911], [5.492, 5.781, 6.074], [1.964, 9.177, 6.311], [7.098, 8.703, 10.457], [6.167, 0.29, 11.617], [1.657, 3.068, 8.076], [7.347, 8.009, 8.0], [0.89, 3.639, 10.939], [8.847, 6.826, 10.007], [6.373, 9.893, 6.281], [2.795, 6.49, 12.072], [2.287, 3.983, 11.723], [10.132, 1.43, 12.79], [0.985, 2.749, 5.062], [1.237, 5.369, 5.189], [7.683, 1.995, 10.278], [6.233, 7.219, 5.808], [6.572, 4.59, 5.748], [0.334, 4.105, 5.759], [4.908, 8.57, 12.023], [3.973, 5.592, 14.618], [2.333, 8.155, 22.117], [0.57, 3.222, 23.932], [4.082, 7.042, 22.404], [5.827, 5.635, 21.918], [0.485, 1.647, 20.221], [4.108, 6.682, 20.287], [7.586, 0.415, 23.869], [5.952, 0.534, 19.778], [4.078, 3.226, 23.931], [0.576, 0.413, 23.875], [4.075, 1.791, 22.406], [0.582, 4.396, 19.529], [0.582, 7.039, 22.411], [9.433, 5.567, 19.876], [7.573, 3.225, 23.928], [7.784, 4.47, 19.003], [0.506, 9.69, 19.765], [2.822, 9.449, 18.486], [5.246, 9.261, 15.177], [9.324, 4.374, 23.506], [0.952, 5.896, 15.031], [5.674, 5.479, 19.753], [2.32, 0.378, 21.921], [9.292, 0.297, 19.743], [0.284, 9.07, 15.819], [2.618, 5.723, 16.047], [2.324, 4.374, 23.506], [3.925, 2.493, 17.198], [5.825, 2.906, 22.111], [2.184, 0.41, 19.771], [4.074, 5.666, 23.872], [0.572, 1.788, 22.404], [4.088, 8.474, 23.932], [7.435, 8.237, 18.695], [7.296, 1.509, 15.953], [5.827, 4.376, 23.5], [7.581, 8.474, 23.93], [5.832, 8.158, 22.109], [4.202, 9.273, 16.96], [2.306, 1.714, 18.253], [9.325, 5.634, 21.925], [2.418, 5.497, 19.761], [5.756, 9.467, 18.326], [9.335, 9.627, 23.502], [9.335, 8.156, 22.117], [3.114, 7.812, 15.957], [6.209, 6.52, 18.165], [7.496, 7.812, 16.458], [0.586, 8.471, 23.938], [3.87, 0.626, 16.44], [7.525, 2.656, 17.513], [7.878, 5.635, 17.077], [7.577, 1.79, 22.4], [5.834, 9.624, 23.501], [9.238, 1.537, 18.018], [7.531, 9.636, 20.139], [5.829, 0.382, 21.918], [7.573, 5.667, 23.878], [7.581, 7.042, 22.405], [4.078, 0.415, 23.874], [2.323, 2.902, 22.12], [9.33, 0.381, 21.914], [2.318, 5.63, 21.922], [0.616, 6.799, 20.277], [4.095, 4.342, 19.186], [2.334, 3.833, 16.761], [4.087, 1.15, 20.307], [0.576, 5.663, 23.883], [2.333, 9.624, 23.506], [7.584, 1.661, 20.22], [9.324, 2.909, 22.112], [9.188, 6.738, 18.258], [5.092, 0.892, 14.241], [2.24, 8.899, 12.386], [6.639, 2.332, 12.961], [0.757, 8.237, 18.012], [9.292, 4.007, 16.774], [5.957, 4.396, 14.105], [10.47, 2.887, 12.058], [5.72, 2.001, 18.252], [8.978, 9.44, 18.099], [8.506, 8.586, 14.161], [4.574, 2.86, 15.345], [0.266, 7.923, 13.935], [0.518, 2.906, 18.024], [4.377, 7.703, 13.923], [7.587, 6.832, 20.31], [6.62, 4.219, 16.505], [9.912, 4.288, 14.366], [9.726, 6.042, 12.672], [8.86, 10.367, 15.883]]}, "structure_after_r2SCAN": {"cell_angstrom": [10.5, 10.5, 29.0], "elements": "Si O Si O O O O O O Si O O Si O O O Si O O O Si O O O Si O O O O O Si O Si Si Si Si Si Si O O O O O Si Si O O O Si O O Si O Si Si O O Si O Si O O O O Si O O O O O Si O O O O Hf O O O O Hf O O Hf O Hf Hf O O O O O Hf O Hf O Hf O Hf Hf Hf O Hf O Hf O Hf O Hf O O Hf O O Hf O Hf O O O O O O Hf Hf Hf Hf O O O O Hf O O O O O O O O O Hf O O O Nd O O Nd O Nd O O O O O Nd Dy Dy O O Nd O Nd", "tags": "11010110011110111000000011111010111100011100100100101001100110111001000112222112122212121111211211121212221122211211221112111221122222221111221211111111111111111111", "positions_angstrom": [[7.301, 1.509, 11.724], [6.36, 6.958, 13.731], [9.562, 9.841, 6.349], [0.216, 5.041, 10.273], [8.583, 8.67, 5.741], [8.707, 0.917, 12.307], [3.34, 0.906, 12.604], [3.155, 3.699, 7.905], [9.185, 4.072, 5.645], [3.312, 5.192, 11.318], [2.487, 10.515, 10.139], [10.153, 1.86, 14.267], [7.405, 7.432, 9.519], [2.905, 9.26, 7.637], [4.904, 9.734, 9.396], [5.846, 3.668, 9.689], [3.324, 9.472, 9.178], [1.441, 1.63, 7.34], [7.373, 2.01, 5.824], [2.531, 6.176, 7.354], [7.741, 3.559, 6.276], [5.068, 5.57, 7.634], [2.299, 7.861, 5.414], [6.284, 1.317, 8.096], [2.287, 0.118, 11.773], [1.286, 2.792, 9.626], [0.74, 0.524, 12.093], [4.843, 4.942, 11.707], [8.43, 6.009, 14.736], [8.574, 0.166, 7.366], [5.731, 9.455, 10.806], [7.752, 3.458, 7.931], [2.148, 7.806, 11.138], [6.854, 2.599, 8.985], [6.247, 4.898, 10.736], [7.664, 7.486, 14.48], [7.122, 0.737, 6.839], [2.515, 6.272, 5.737], [0.587, 4.054, 7.36], [0.569, 7.604, 10.913], [2.192, 6.465, 17.648], [3.309, 5.453, 9.744], [2.121, 0.061, 5.436], [1.067, 1.28, 5.771], [9.987, 6.346, 10.916], [4.037, 5.784, 5.26], [10.129, 0.573, 5.437], [2.918, 8.019, 9.782], [3.575, 5.255, 8.189], [0.416, 9.106, 6.861], [6.323, 6.266, 9.848], [7.108, 8.424, 6.44], [7.372, 4.733, 11.811], [5.492, 5.781, 6.074], [1.964, 9.177, 6.311], [7.123, 8.714, 10.445], [6.197, 0.321, 11.563], [1.657, 3.068, 8.076], [7.347, 8.009, 8.0], [0.882, 3.71, 10.873], [8.855, 6.826, 9.887], [6.373, 9.893, 6.281], [2.762, 6.572, 12.012], [2.241, 4.054, 11.723], [10.147, 1.534, 12.698], [0.985, 2.749, 5.062], [1.237, 5.369, 5.189], [7.708, 2.031, 10.235], [6.233, 7.219, 5.808], [6.572, 4.59, 5.748], [0.334, 4.105, 5.759], [4.785, 8.65, 11.77], [4.016, 5.671, 14.38], [2.305, 8.201, 21.679], [0.542, 3.268, 23.494], [4.054, 7.087, 21.966], [5.8, 5.681, 21.48], [0.438, 1.713, 19.782], [4.094, 6.678, 19.858], [7.558, 0.461, 23.431], [5.918, 0.596, 19.359], [4.05, 3.272, 23.492], [0.549, 0.459, 23.437], [4.048, 1.836, 21.968], [0.566, 4.446, 19.101], [0.554, 7.085, 21.972], [9.432, 5.606, 19.455], [7.546, 3.27, 23.49], [7.735, 4.536, 18.63], [0.462, 9.749, 19.386], [2.753, 9.493, 18.109], [5.256, 9.352, 14.879], [9.297, 4.42, 23.067], [0.952, 6.01, 14.752], [5.686, 5.499, 19.316], [2.293, 0.424, 21.482], [9.259, 0.348, 19.32], [0.318, 9.175, 15.542], [2.619, 5.817, 15.745], [2.296, 4.419, 23.067], [3.883, 2.642, 16.912], [5.798, 2.952, 21.672], [2.145, 0.463, 19.351], [4.047, 5.711, 23.434], [0.544, 1.834, 21.965], [4.061, 8.52, 23.494], [7.393, 8.307, 18.293], [7.219, 1.489, 15.603], [5.799, 4.421, 23.061], [7.554, 8.52, 23.492], [5.805, 8.204, 21.671], [4.148, 9.368, 16.603], [2.261, 1.769, 17.85], [9.297, 5.68, 21.486], [2.396, 5.536, 19.333], [5.704, 9.517, 17.957], [9.307, 9.672, 23.063], [9.308, 8.202, 21.679], [3.071, 7.91, 15.589], [6.167, 6.583, 17.745], [7.503, 7.868, 16.07], [0.559, 8.517, 23.5], [3.893, 0.735, 16.156], [7.504, 2.679, 17.111], [7.858, 5.709, 16.712], [7.55, 1.836, 21.961], [5.807, 9.669, 23.062], [9.217, 1.55, 17.565], [7.505, 9.695, 19.734], [5.802, 0.428, 21.48], [7.545, 5.713, 23.439], [7.554, 7.087, 21.966], [4.051, 0.461, 23.436], [2.295, 2.948, 21.682], [9.303, 0.427, 21.476], [2.291, 5.676, 21.484], [0.591, 6.844, 19.853], [4.083, 4.376, 18.656], [2.24, 3.939, 16.434], [4.05, 1.215, 19.872], [0.548, 5.709, 23.444], [2.306, 9.67, 23.068], [7.57, 1.717, 19.786], [9.296, 2.954, 21.674], [9.198, 6.788, 17.852], [5.097, 1.016, 14.088], [2.187, 8.992, 12.281], [6.601, 2.42, 12.842], [0.703, 8.3, 17.671], [9.271, 4.075, 16.422], [5.968, 4.498, 13.897], [10.391, 3.015, 11.966], [5.712, 2.085, 17.894], [8.95, 9.479, 17.699], [8.597, 8.628, 13.83], [4.531, 3.002, 15.08], [0.335, 7.98, 13.704], [0.475, 2.936, 17.613], [4.382, 7.778, 13.683], [7.55, 6.887, 19.879], [6.628, 4.262, 16.145], [9.966, 4.389, 14.152], [9.813, 6.101, 12.483], [8.881, 10.401, 15.552]]}, "notes_on_the_results": {"known_limit": "Where our DFT code holds a lanthanide's 4f shell in the core, it uses pslibrary's PAW files with an added f projector. That projector was set by agreement with VASP, so a repeat in VASP isn't wholly independent. "}, "run_times": ["melt and quench of 2 cells with the learned potential PET-MAD, 64 runs (164 atoms): 2,217 to 6,336 s each on 4 vCPUs (AMD EPYC, Intel Xeon).", "r²SCAN relaxation in our DFT code, 128 runs (164 atoms): 153 to 1,060 s each on 16 vCPUs (AMD EPYC, Intel Xeon).", "HSE06 single point in our DFT code, 4 runs (164 atoms): 430 to 1,171 s each on 16 vCPUs (AMD EPYC, Intel Xeon)."]}